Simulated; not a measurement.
{"formula": "Cd2As3I", "space_group": "C2/c", "property": "phonon spectrum", "method": {"name": "harmonic phonons by finite displacements in r²SCAN+rVV10", "program": "The DFT code for the forces and phonopy 4.13 for the interpolation, with our own scripts for the force constants and sums", "known_error": "In our tests of r²SCAN on insulators without moments, the highest optical frequency at Γ, without any longitudinal shift, was typically 1.3% from the measured one (91 crystals) and the entropy at 298 K 1.2% (62), with nine in ten within about 6 and 4%, but one soft polar mode was 30% too low."}, "notes": ["The force constants are from frozen waves at 6 distinct wavevectors, on a superlattice that is at least 12 Å across.", "The LO–TO splitting is from Born charges and ε∞ found by perturbation theory with r²SCAN.", "The sums over the modes are given whether or not the crystal survives to each temperature, and leave out anharmonicity and thermal expansion.", "An instability between the calculated wavevectors could be missed, as could a weak one to a uniform strain.", "The Debye temperature is that of a Debye spectrum with the same mean frequency, and can lie far from the usual one, which rests on the sound waves.", "The dispersion's lines are in the reciprocal axes of the conventional cell, and run from Γ up to the wave that doubles the primitive cell. A point with * is interpolated, which is least sure for the lowest branches, and can make a real mode imaginary. At ζ = 0 the longitudinal modes have their shift for that direction.", "Wavevectors q are in the reciprocal axes of the conventional cell.", "The values leave out spin–orbit coupling.", "The remaining notes are on the crystal's structure and ground state.", "The gap in r²SCAN+rVV10 is typically 20 to 30% too narrow, by our tests."], "values": {"has_imaginary_modes": false, "highest_frequency_cm-1": 270, "optical_frequencies_at_gamma_cm-1": [32, 44, 46, 48, 49, 59, 59, 60, 67, 70, 73, 83, 87, 88, 91, 96, 109, 115, 128, 162, 182, 188, 201, 206, 210, 214, 222, 249, 249, 256, 256, 264, 265], "frequencies_at_zone_boundary_cm-1": {"q = (1/2, 1/2, 0)": [29, 34, 41, 42, 44, 47, 51, 54, 63, 64, 67, 71, 74, 77, 89, 91, 98, 101, 103, 118, 124, 126, 145, 161, 190, 195, 202, 213, 222, 226, 249, 251, 256, 257, 264, 268], "q = (0, 0, 1/2)": [30, 30, 38, 38, 46, 46, 50, 50, 56, 56, 63, 63, 74, 74, 81, 81, 92, 92, 98, 98, 122, 122, 172, 172, 196, 196, 208, 208, 219, 219, 252, 252, 254, 254, 264, 264], "q = (1, 0, 0)": [33, 39, 44, 48, 50, 50, 54, 61, 62, 62, 75, 77, 78, 86, 92, 92, 106, 110, 113, 118, 122, 132, 133, 151, 171, 186, 215, 217, 223, 225, 250, 254, 255, 257, 264, 270], "q = (1/2, 1/2, 1/2)": [39, 39, 42, 42, 47, 50, 53, 54, 62, 62, 66, 67, 75, 78, 89, 92, 95, 102, 103, 114, 120, 127, 151, 153, 190, 197, 203, 212, 225, 225, 252, 252, 254, 254, 266, 266], "q = (1, 0, 1/2)": [40, 40, 47, 47, 48, 48, 55, 55, 69, 69, 74, 74, 77, 77, 92, 92, 108, 108, 117, 117, 129, 129, 138, 138, 178, 178, 219, 219, 223, 223, 252, 252, 256, 256, 267, 267]}, "dispersion_cm-1": {"(ζ, 0, 0)": {"ζ = 0": [0, 0, 0, 32, 44, 46, 48, 51, 59, 59, 60, 67, 71, 73, 83, 88, 91, 96, 104, 109, 119, 128, 162, 182, 188, 201, 206, 214, 214, 222, 249, 249, 256, 256, 264, 265], "ζ = 1/2*": [29, 38, 42, 43, 47, 47, 52, 54, 63, 63, 65, 71, 73, 76, 82, 91, 99, 101, 102, 109, 127, 131, 147, 163, 189, 189, 208, 214, 220, 227, 249, 252, 255, 258, 264, 268], "ζ = 1": [33, 39, 44, 48, 50, 50, 54, 61, 62, 62, 75, 77, 78, 86, 92, 92, 106, 110, 113, 118, 122, 132, 133, 151, 171, 186, 215, 217, 223, 225, 250, 254, 255, 257, 264, 270]}, "(0, ζ, 0)": {"ζ = 0": [0, 0, 0, 32, 44, 46, 48, 49, 59, 60, 60, 67, 70, 73, 83, 87, 88, 96, 104, 111, 115, 128, 163, 182, 188, 201, 210, 210, 214, 222, 249, 249, 256, 256, 264, 265], "ζ = 1/2*": [25, 33, 40, 45, 47, 50, 53, 57, 59, 61, 66, 69, 78, 79, 80, 87, 92, 102, 108, 115, 121, 125, 156, 165, 179, 192, 212, 213, 223, 223, 249, 252, 256, 257, 264, 267], "ζ = 1": [33, 39, 44, 48, 50, 50, 54, 61, 62, 62, 75, 77, 78, 86, 92, 92, 106, 110, 113, 118, 122, 132, 133, 151, 171, 186, 215, 217, 223, 225, 250, 254, 255, 257, 264, 270]}, "(0, 0, ζ)": {"ζ = 0": [0, 0, 0, 32, 46, 48, 49, 53, 59, 59, 60, 67, 73, 75, 83, 88, 88, 91, 96, 109, 120, 128, 162, 182, 192, 201, 206, 210, 214, 222, 249, 249, 256, 256, 264, 265], "ζ = 1/4*": [17, 20, 33, 33, 46, 46, 49, 51, 55, 59, 64, 64, 70, 75, 82, 86, 89, 92, 96, 105, 120, 125, 165, 179, 193, 199, 207, 210, 216, 222, 250, 251, 255, 255, 264, 265], "ζ = 1/2": [30, 30, 38, 38, 46, 46, 50, 50, 56, 56, 63, 63, 74, 74, 81, 81, 92, 92, 98, 98, 122, 122, 172, 172, 196, 196, 208, 208, 219, 219, 252, 252, 254, 254, 264, 264]}}, "density_of_states": {"bin_width_cm-1": 20, "percent_of_modes": [0, 6, 18, 14, 10, 8, 5, 3, 2, 5, 6, 5, 11, 6]}, "mean_frequency_cm-1": 131, "mean_frequency_by_element_cm-1": {"Cd": 90, "As": 178, "I": 70}, "debye_temperature_of_the_mean_frequency_K": 251, "widest_gap_cm-1": 21, "branch_groups": [{"branches": 30, "range_cm-1": [0, 228], "kinetic_energy_percent": {"As": 40, "Cd": 40, "I": 20}}, {"branches": 4, "range_cm-1": [249, 258], "kinetic_energy_percent": {"As": 97}}, {"branches": 2, "range_cm-1": [264, 270], "kinetic_energy_percent": {"As": 98}}], "zero_point_energy_meV_per_atom": 24.3, "vibrational_free_energy_meV_per_atom": {"50 K": 23, "100 K": 16, "200 K": -11, "298 K": -50, "600 K": -211, "1000 K": -485}, "vibrational_entropy_J_per_K_mol_atoms": {"50 K": 8.1, "100 K": 18.4, "200 K": 32.8, "298 K": 42.1, "600 K": 59.2, "1000 K": 71.8}, "isochoric_heat_capacity_J_per_K_mol_atoms": {"50 K": 11.5, "100 K": 18.3, "200 K": 22.7, "298 K": 23.9, "600 K": 24.7, "1000 K": 24.8}, "isochoric_specific_heat_at_298_K_J_per_g_K": 0.248, "mean_on_site_force_constant_N_per_m": {"Cd": 73, "As": 166, "I": 42}, "rms_displacement_along_one_axis_at_298_K_Å": {"Cd": 0.136, "As": 0.102, "I": 0.141}, "rms_displacement_along_one_axis_at_0_K_Å": {"Cd": 0.047, "As": 0.042, "I": 0.048}, "rms_displacement_by_axis_at_298_K_Å": {"Cd": {"a": 0.131, "b": 0.132, "c": 0.14}, "As": {"a": 0.106, "b": 0.101, "c": 0.099}, "I": {"a": 0.122, "b": 0.109, "c": 0.18}}}, "structure": {"cell": {"a": 8.469, "b": 9.619, "c": 7.98, "beta": 100.77}, "sites": [["Cd", "8f", 0.2452, 0.1444, 0.2917], ["As", "4e", 0, 0.7903, 0.25], ["As", "8f", 0.1242, 0.0476, 0.9703], ["I", "4e", 0, 0.3733, 0.25]], "relaxed_in": "r²SCAN+rVV10", "starting_structure": "a measured one from the Crystallography Open Database"}, "ground_state": {"method": "r²SCAN+rVV10", "program": "dft", "energy_above_hull_meV_per_atom": 0, "magnetic_order": "none"}, "notes_on_the_results": {"notes": ["The optical frequencies at Γ are without the shift of the longitudinal modes, which takes none above the highest.", "The zone's boundary is listed only where a wave doubles the cell. The softest mode there has 54% of its kinetic energy on Cd, 28% on As and 18% on I. Cd moves furthest."]}, "run_times": {"this_property": ["r²SCAN+rVV10 single point (12 atoms, 96 k-points): 34 s on 4 vCPUs (AMD EPYC).", "r²SCAN+rVV10 single point, 84 runs: from 15 s (12 atoms, 96 k-points) to 45 s (24 atoms, 48 k-points) on 16 vCPUs (AMD EPYC), summing to 48 min.", "r²SCAN DFPT permittivity and Born charges with their ground state (12 atoms, 75 k-points, 320-point k-mesh for the density and further k-points of its own for the field's response): 3.0 min on 16 vCPUs (AMD EPYC).", "phonopy, phonon spectrum and thermal properties from given force constants (12 atoms): 2 s on 4 vCPUs (AMD EPYC).", "phonopy, phonon density of states from given force constants (12 atoms): 2 s on 4 vCPUs (AMD EPYC).", "phonopy, phonon dispersion from given force constants (12 atoms): 2 s on 4 vCPUs (AMD EPYC).", "Together these used 14 vCPU-hours."]}}